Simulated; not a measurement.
{"formula": "TmRuB2", "space_group": "Pnma", "property": "surface energy and work function", "of": {"face": "(1 0 0)", "termination": "Tm, with 2 B at 0.72 Å beneath it as cut"}, "method": {"name": "r²SCAN on a slab", "program": "our DFT code", "known_error": "In our r²SCAN tests, work functions were 0.2 eV too low on average and up to 0.7 (37 faces of 16 crystals), and five elements' mean surface energies within 21% of measurement; compounds' are untested."}, "notes": ["The surface stress is rough: in our test on one face of a metal, it went from 0.8 to 1.9 N/m with the mesh and the thickness.", "The cut parts a slightly buckled plane of atoms, and a face that ends in the whole plane can have very different values.", "The slab is bare and stoichiometric. A learned potential (PET-OMat) chose its cut and starting positions, from which r²SCAN relaxed it. A reconstruction may have been missed, and no other thickness was tried.", "The remaining notes are on the crystal's structure and ground state.", "Tm is calculated as trivalent, with its 4f electrons held in the core, so their moment and levels are left out. Its PAW file is pslibrary's, regenerated with an added f projector that was set by agreement with VASP."], "values": {"surface_energy_J_per_m2": 2.56, "work_function_eV": 2.85, "tensile_surface_stress_averaged_over_directions_N_per_m": 3.2, "outer_atoms_move_out_from_slab_middle_A": {"Tm": -0.11}}, "structure": {"cell": {"a": 5.82, "b": 5.253, "c": 6.292}, "sites": [["Tm", "4c", 0.0101, 0.25, 0.1651], ["Ru", "4c", 0.1815, 0.25, 0.6818], ["B", "8d", 0.134, 0.5835, 0.4626]], "relaxed_in": "r²SCAN", "starting_structure": "a calculated one from the Materials Project", "slab": {"atoms": 32, "thickness_A": 11.6, "surface_cell": {"a": 5.25, "b": 6.29, "gamma": 90.0}}}, "ground_state": {"method": "r²SCAN", "program": "our DFT code", "energy_above_hull_meV_per_atom": 0, "magnetic_order_without_4f_moments": "none"}, "notes_on_the_results": {"notes": ["The cut breaks 24.2 Tm–B (2.64 to 2.92 Å), 18.2 Tm–Ru (2.90 to 3.01 Å), 12.1 Ru–B (2.23 Å), 12.1 Tm–Tm (3.10 to 3.35 Å), 6.1 B–B (1.85 Å) and 6.1 Ru–Ru (3.03 Å) bonds per nm², for the two new faces together.", "Another cut of this face gives 2.47 J/m²."]}, "run_times": {"this_property": ["The learned potential PET-OMat, first guess at the structure, which DFT may not use (16 atoms): 7 s on 4 vCPUs (Intel Xeon).", "The learned potential PET-OMat, screening and relaxations of candidate slabs, 3 runs (at most 112 atoms): from 52 s (1 face) to 3.5 min (14 faces) on 16 vCPUs (AMD EPYC), summing to 5.3 min.", "Our DFT code, r²SCAN relaxation in a fixed cell, 4 runs (cell with vacuum): from 26 s (32 atoms, 49 k-points, 6 steps) to 48 s (48 atoms, 35 k-points, 6 steps) on 16 vCPUs (AMD EPYC), summing to 2.6 min.", "Our DFT code, r²SCAN single point, 7 runs: from 17 s (16 atoms, 1,210 k-points) to 48 s (32 atoms, 99 k-points, cell with vacuum) on 16 vCPUs (AMD EPYC), summing to 3.9 min.", "Together these used 3.2 vCPU-hours.", "These runs were for 4 cuts of its faces together."]}}